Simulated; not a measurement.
{"formula": "In2CrS4", "space_group": "Imma", "property": "electric field gradients and quadrupole couplings", "method": {"name": "r²SCAN", "program": "dft", "known_error": "In our tests on 74 crystals, none a known magnet or with a U, 83 quadrupole couplings lay typically 10% from the measured ones, but small ones can be far off, and in four salts with nearly degenerate d orbitals Fe's Mössbauer splittings were mostly 1.6 to 3 times too large."}, "notes": ["The gradients are for atoms at rest. Vzz is the tensor's principal value of largest size. A coupling is the size of eQVzz/h, for the isotope's tabulated quadrupole moment Q (Stone, IAEA, INDC(NDS)-0833, 2021). A site's number counts its element's sites in the structure's order.", "Spin–orbit coupling is left out, which can move the gradients at and beside In. In our tests it moved some heavy elements' by next to nothing, and Bi's in Bi₂Se₃ by over half.", "The gradients are those of the magnetic state, whose order, uneven filling of the orbitals or slight distortion can give a site a gradient or an asymmetry that the structure's symmetry forbids. Where it makes a site's atoms differ, the largest is given. An NQR line leaves out the hyperfine field of that order, which would split it.", "The remaining notes are on the crystal's structure and ground state.", "r²SCAN can give a metal moments that are too large, or that the real one lacks, and can choose the wrong order."], "caution": "Some of these results are doubtful; see the notes after them.", "values": {"sites": {"In1": {"Vzz_1e21_V_per_m2": 3.63, "asymmetry": 0.32, "Vzz_axis": "at 84° to its shortest bond (to S)", "isotope": "115In", "quadrupole_coupling_size_MHz": 67.7, "highest_NQR_line_MHz": 11.2}, "In2": {"Vzz_1e21_V_per_m2": -1.8, "asymmetry": 0.85, "Vzz_axis": "along c", "isotope": "115In", "quadrupole_coupling_size_MHz": 33.6, "highest_NQR_line_MHz": 5.26}, "Cr": {"Vzz_1e21_V_per_m2": -3.96, "asymmetry": 0.04, "isotope": "53Cr", "quadrupole_coupling_size_MHz": 14.4, "highest_NQR_line_MHz": 7.18}, "S1": {"Vzz_1e21_V_per_m2": 7.7, "asymmetry": 0.3, "isotope": "33S", "quadrupole_coupling_size_MHz": 12.9, "highest_NQR_line_MHz": 6.55}, "S2": {"Vzz_1e21_V_per_m2": 7.06, "asymmetry": 0.53, "isotope": "33S", "quadrupole_coupling_size_MHz": 11.8, "highest_NQR_line_MHz": 6.19}}}, "structure": {"cell": {"a": 7.289, "b": 7.524, "c": 11.145}, "sites": [["In", "4a", 0, 0, 0], ["In", "4e", 0, 0.25, 0.6387], ["Cr", "4c", 0.25, 0.25, 0.25], ["S", "8h", 0, 0.0293, 0.2369], ["S", "8i", 0.2463, 0.25, 0.0127]], "relaxed_in": "r²SCAN", "starting_structure": "a calculated one from the Materials Project"}, "ground_state": {"method": "r²SCAN", "program": "dft", "energy_above_hull_meV_per_atom": 45, "magnetic_order": "antiferromagnetic", "kind_of_order_is_decided_in_this_method": false}, "notes_on_the_results": {"notes": ["By Löwdin's projections, In1's p orbital along the axis of Vzz holds 0.51 electrons, and the two across it 0.52 each on average; In2's p orbital along the axis of Vzz holds 0.50 electrons, and the two across it 0.48 each on average. These counts move charge from anions to cations, so they compare only between sites with like neighbours, and to about 0.03 electron. In our tests an imbalance of under 0.2 electron followed the gradient poorly.", "At Cr, S1 and S2, a coarser mesh of k-points may change the gradient by up to a quarter, or by 0.04 × 10²¹ V/m² where it is small.", "Where the asymmetry is near 1, Vzz's sign and axis say little.", "The remaining notes are on the crystal's structure and ground state.", "Learned potentials relaxed some other structures of this formula and put them higher, and DFT didn't calculate them, so one may still be lower.", "The magnetic order is undecided, since the lowest states are too close to rank with confidence.", "The ground state's bands, in r²SCAN, touch or overlap only slightly, and that functional can close a real gap."]}, "run_times": {"this_property": ["r²SCAN single point with electric field gradients, 2 runs (14 atoms, spin-polarised): 39 s (300 k-points) and 59 s (576 k-points) on 16 vCPUs (AMD EPYC).", "r²SCAN single point (14 atoms, 300 k-points, spin-polarised): 61 s on 16 vCPUs (AMD EPYC).", "Together these used 42 vCPU-minutes."]}}